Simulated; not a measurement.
{"formula": "MoSi2", "space_group": "P6_222", "property": "a dopant's or impurity's charge states, levels and formation energy", "of": {"defect": "interstitial As"}, "series": ["Guests between the atoms in MoSi2 (P6_222)", "As between the atoms in different crystals"], "results": {"r²SCAN": {"method": {"name": "r²SCAN supercell at one k-point, searched from several starting structures in PBEsol, with more supplied afterwards, corrected for its size, and set against HSE06's band edges, with the energies of the states that are stable or nearly so from a larger supercell of 162 atoms at four k-points", "program": "VASP 6.6.1 for the supercells and the alignment of the band edges, and our DFT code for the host's permittivities, gap in HSE06 and competing phases, with our own scripts for the search, the relaxations and the size correction", "known_error": "As it's run here, against 10 measured levels of interstitials (all in Si or Ge), this method was 0.08 eV off on average, or 7% of the gap (18% at worst), where guessing mid-gap is 27% off. Any that it didn't find in the gap (2) count as at its edge. That passed our mark. For impurities of all sorts it missed our pass mark in Ge, since it lacked over a fifth of the levels and it often mistook the change from one guest to another: 29 levels were 24% of the gap off on average, and mostly too high. The tests of the method as it's run here weren't blind: the calculation, and our rules for which values count, were refined after results on those cases had been seen, though nothing was fitted to them. Formation energies were checked only for 8 interstitial 3d metals in Si, and were 0.43 eV (16%) from measured ones on average, and mostly too low.", "formation_energies": "They are VASP's, all lowered by 0.03 eV, which is our DFT code's difference from it on single points at a charge of +3, each with its own elements. That is because VASP's PAW files here are lighter."}, "values": {"host_band_gap_in_HSE06_eV": 0.54, "stable_charges": [3, 1, -1, -3], "further_charges_may_be_stable": true, "transition_levels": [{"charges": "+3/+1", "above_valence_band_eV": 0.35, "below_conduction_band_eV": 0.19}, {"charges": "+1/-1", "above_valence_band_eV": 0.43, "below_conduction_band_eV": 0.1}, {"charges": "-1/-3", "above_valence_band_eV": 0.53, "below_conduction_band_eV": 0.01}], "formation_energy_with_fermi_level_at_valence_band_top_eV": {"+3": 8.15, "+2": 8.63, "+1": 8.85, "-1": 9.72, "-3": 10.78}, "formation_energy_with_fermi_level_in_mid_gap_eV": null, "growth_for_these_energies": {"favours_the_defect": "most", "chemical_potentials_from_elements_at_0_K_eV": {"As": -0.02}, "in_equilibrium_with": ["solid SiAs₂ from the Materials Project", "solid MoAs₂ from the Materials Project"]}, "capture_of_a_carrier": {"check_of_the_relaxation_energy": {"method": "r²SCAN in VASP, on its own structures, corrected for each cell's size", "in_the_first_supercell_at_one_k_point_eV": 0.05, "in_162_atoms_with_four_k_points_eV": 0.06}, "charge_before": 2, "captures": "electron", "zero_phonon_line_eV": 0.32, "relaxation_energy_eV": 0.05, "mean_phonon_energy_meV": null, "huang_rhys_factor": null, "classical_barrier_to_nonradiative_capture_eV": null, "emission_peak_if_radiative_eV": 0.27, "emission_width_at_300_K_eV": 0.12}}, "bader_charges": {"method": "Bader's partition of r²SCAN's density in our DFT code, on VASP's structures and spins, in units of e. They are usually much smaller than formal charges.", "doubt": "For this defect, or for many in silicon, our DFT code warned of the partition, or left some electrons in basins without a nucleus. So all these charges may be far off.", "by_the_cell's_charge": {"+3": {"guest": -0.51, "nearest_neighbours": [{"element": "Mo", "count": 5, "mean_charge": 0.27, "in_the_perfect_crystal": 0.18}, {"element": "Si", "count": 5, "mean_charge": 0.04, "in_the_perfect_crystal": -0.09}]}, "+1": {"guest": -0.51, "nearest_neighbours": [{"element": "Mo", "count": 5, "mean_charge": 0.2, "in_the_perfect_crystal": 0.18}, {"element": "Si", "count": 7, "mean_charge": 0.0, "in_the_perfect_crystal": -0.09}]}, "−1": {"guest": -1.4, "nearest_neighbours": [{"element": "Mo", "count": 3, "mean_charge": 0.12, "in_the_perfect_crystal": 0.18}, {"element": "Si", "count": 2, "mean_charge": 0.5, "in_the_perfect_crystal": -0.09}]}, "−3": {"guest": -1.33, "nearest_neighbours": [{"element": "Mo", "count": 2, "mean_charge": -0.06, "in_the_perfect_crystal": 0.18}, {"element": "Si", "count": 2, "mean_charge": 0.32, "in_the_perfect_crystal": -0.09}]}}}, "second_code": {"method": "Our DFT code repeated the stable states in r²SCAN as single points on VASP's structures and spins, with its own PAW files and its own energies of the elements. It then searched each for a lower electronic state, with the spin free and the atoms held. The structures, the band edges, any change in a larger supercell and any hydrogen-like estimate are taken from the first calculation, so those aren't checked.", "levels_above_valence_band": {"(+3/+1)": {"VASP_eV": 0.35, "dft_eV": 0.35, "difference_as_percent_of_the_gap": 0.0}, "(+1/−1)": {"VASP_eV": 0.43, "dft_eV": 0.41, "difference_as_percent_of_the_gap": -4.7}}, "search_by_charge": {"+3": "It found no state more than 0.05 eV lower.", "+1": "It found no state more than 0.05 eV lower.", "−1": "It found no state more than 0.05 eV lower.", "−3": "It found no state more than 0.05 eV lower."}}}, "HSE06": {"method": {"name": "HSE06 supercell at one k-point, with the atoms relaxed from where r²SCAN left them after a search in PBEsol, and from the structures that were supplied afterwards, and corrected for its size, with r²SCAN's changes of energy in a larger supercell of 162 atoms at four k-points", "program": "Our DFT code, after the semilocal runs in VASP 6.6.1, with our own scripts for the search, the relaxations and the size correction", "known_error": "As it's run here, against 9 measured levels of interstitials (all in Si or Ge), this method was 0.13 eV off on average, or 12% of the gap (28% at worst), where guessing mid-gap is 26% off. Any that it didn't find in the gap (2) count as at its edge. That missed our pass mark, since it lacked over a fifth of the levels. It gave no value for 1 more. For impurities of all sorts it missed our pass mark in Ge, since it lacked over a fifth of the levels and it often mistook the change from one guest to another: 30 levels were 24% of the gap off on average, and mostly too high. The tests of the method as it's run here weren't blind: the calculation, and our rules for which values count, were refined after results on those cases had been seen, though nothing was fitted to them."}, "values": {"host_band_gap_eV": 0.54, "stable_charges": null, "transition_levels": [{"charges": "+3/-1", "above_valence_band_eV": null, "below_conduction_band_eV": null}, {"charges": "-1/-3", "above_valence_band_eV": null, "below_conduction_band_eV": null}]}}, "DD-RSH-CAM": {"method": {"name": "DD-RSH-CAM supercell at one k-point, with the atoms relaxed from where r²SCAN left them after a search in PBEsol, and from the structures that were supplied afterwards, and corrected for its size, with r²SCAN's changes of energy in a larger supercell of 162 atoms at four k-points", "program": "Our DFT code, after the semilocal runs in VASP 6.6.1, with our own scripts for the search, the relaxations and the size correction", "known_error": "As it's run here, against 9 measured levels of interstitials (all in Si or Ge), this method was 0.23 eV off on average, or 20% of the gap (54% at worst), and mostly too high, where guessing mid-gap is 26% off. Any that it didn't find in the gap (2) count as at its edge. That missed our pass mark, since it lacked over a fifth of the levels. It gave no value for 1 more. For impurities of all sorts it missed our pass mark in Ge, since it lacked over a fifth of the levels and it often mistook the change from one guest to another: 30 levels were 23% of the gap off on average, and mostly too high. The tests of the method as it's run here weren't blind: the calculation, and our rules for which values count, were refined after results on those cases had been seen, though nothing was fitted to them."}, "values": {"host_band_gap_eV": 0.36, "stable_charges": null, "transition_levels": [{"charges": "+3/+1", "above_valence_band_eV": null, "below_conduction_band_eV": null}, {"charges": "+1/-1", "above_valence_band_eV": null, "below_conduction_band_eV": null}, {"charges": "-1/-3", "above_valence_band_eV": null, "below_conduction_band_eV": null}]}}}, "agreement": "This defect has settled charges or levels only in r²SCAN, so no other functional confirms them.", "explaining_quantities": {"about": "These are for the first supercell, and the charges that came out stable, except those whose energy is only an estimate. Each functional relaxes from the last one's structure, and stops once it's predicted to gain under 8 meV more (16 in r²SCAN, after its first step), so distances may be a few hundredths of an Å off its own minimum, or still the last one's. One k-point can split bonds that should be equal, by as much as 6% for a soft centre in a narrow gap, and so a splitting of that size doesn't show a real distortion. A guest's move off its site may be false too. Orbitals are Kohn–Sham ones at the supercell's one k-point, which misses the band edges, and count from that functional's own valence-band top with no correction for the cell's charge, so they aren't transition levels. The nearest atoms needn't all be bonded.", "host_band_edges_on_r²SCAN's_structure_with_the_mean_potentials_aligned": {"r²SCAN": {"valence_band_top_eV": 0.0, "conduction_band_bottom_eV": 0.16}, "HSE06": {"valence_band_top_eV": -0.21, "conduction_band_bottom_eV": 0.32}}, "host_static_permittivity_in_r²SCAN_principal_values": [47.0, 55.0, 55.0], "r²SCAN": {"moments_and_shares": "within VASP's atomic spheres", "by_charge": {"+3": {"nearest_atoms_Å": {"Mo": [2.58, 2.58, 2.65, 2.66, 2.68], "Si": [2.63, 2.64, 2.67, 2.74, 2.84, 3.16, 3.18]}, "largest_move_of_a_host_atom_Å": 2.87, "the_cell's_moment_μB": 0, "highest_filled_orbital": {"eV": 0.0, "percent_on_the_guest": 1}, "lowest_empty_orbital": {"eV": 0.37, "percent_on_the_guest": 2}}, "+1": {"nearest_atoms_Å": {"Si": [2.62, 2.64, 2.67, 2.73, 2.76, 3.11, 3.19], "Mo": [2.64, 2.68, 2.7, 2.72, 2.74]}, "largest_move_of_a_host_atom_Å": 2.83, "the_cell's_moment_μB": 0, "highest_filled_orbital": {"eV": -0.09, "percent_on_the_guest": 2}, "lowest_empty_orbital": {"eV": 0.3, "percent_on_the_guest": 2}}, "-1": {"nearest_atoms_Å": {"Si": [2.1, 2.1], "Mo": [2.22, 2.53, 2.53]}, "largest_move_of_a_host_atom_Å": 0.75, "the_cell's_moment_μB": 0, "highest_filled_orbital": {"eV": -0.29, "percent_on_the_guest": 1}, "lowest_empty_orbital": {"eV": 0.38, "percent_on_the_guest": 1}}, "-3": {"no_atom_moved_in_this_functional": true, "nearest_atoms_Å": {"Si": [2.12, 2.14, 2.63], "Mo": [2.28, 2.31]}, "largest_move_of_a_host_atom_Å": 0.79, "the_cell's_moment_μB": 0, "highest_filled_orbital": {"eV": -0.15, "percent_on_the_guest": 4}, "lowest_empty_orbital": {"eV": 0.52, "percent_on_the_guest": 1}}}}, "HSE06": {"moments_and_shares": "Hirshfeld's and Voronoi's, in our DFT code", "by_charge": {"+3": {"is_settled": false, "nearest_atoms_Å": {"Mo": [2.58, 2.58, 2.65, 2.66, 2.68], "Si": [2.62, 2.64, 2.67, 2.73, 2.83, 3.16, 3.18]}, "largest_move_of_a_host_atom_Å": 2.86, "the_cell's_moment_μB": 0, "highest_filled_orbital": {"eV": 0.04, "percent_on_the_guest": 1}, "lowest_empty_orbital": {"eV": 0.74, "percent_on_the_guest": 2}}, "-1": {"is_settled": false, "nearest_atoms_Å": {"Si": [2.11, 2.11], "Mo": [2.22, 2.53, 2.54]}, "largest_move_of_a_host_atom_Å": 0.74, "the_cell's_moment_μB": 0, "highest_filled_orbital": {"eV": -0.35, "percent_on_the_guest": 1}, "lowest_empty_orbital": {"eV": 0.73, "percent_on_the_guest": 2}}, "-3": {"is_settled": false, "nearest_atoms_Å": {"Si": [2.12, 2.14, 2.63], "Mo": [2.27, 2.3]}, "largest_move_of_a_host_atom_Å": 0.76, "the_cell's_moment_μB": 0, "highest_filled_orbital": {"eV": -0.22, "percent_on_the_guest": 4}, "lowest_empty_orbital": {"eV": 0.88, "percent_on_the_guest": 1}}}}, "DD-RSH-CAM": {"moments_and_shares": "Hirshfeld's and Voronoi's, in our DFT code", "by_charge": {"+3": {"is_settled": false, "nearest_atoms_Å": {"Mo": [2.58, 2.58, 2.65, 2.66, 2.68], "Si": [2.62, 2.64, 2.67, 2.73, 2.82, 3.16, 3.18]}, "largest_move_of_a_host_atom_Å": 2.86, "the_cell's_moment_μB": 0, "highest_filled_orbital": {"eV": 0.01, "percent_on_the_guest": 1}, "lowest_empty_orbital": {"eV": 0.55, "percent_on_the_guest": 2}}, "+1": {"is_settled": false, "nearest_atoms_Å": {"Si": [2.62, 2.64, 2.67, 2.71, 2.76, 3.11, 3.19], "Mo": [2.64, 2.68, 2.71, 2.73, 2.74]}, "largest_move_of_a_host_atom_Å": 2.81, "the_cell's_moment_μB": 0, "highest_filled_orbital": {"eV": -0.1, "percent_on_the_guest": 2}, "lowest_empty_orbital": {"eV": 0.46, "percent_on_the_guest": 2}}, "-1": {"is_settled": false, "nearest_atoms_Å": {"Si": [2.12, 2.12], "Mo": [2.22, 2.53, 2.54]}, "largest_move_of_a_host_atom_Å": 0.75, "the_cell's_moment_μB": 0, "highest_filled_orbital": {"eV": -0.33, "percent_on_the_guest": 1}, "lowest_empty_orbital": {"eV": 0.54, "percent_on_the_guest": 1}}, "-3": {"is_settled": false, "nearest_atoms_Å": {"Si": [2.12, 2.15, 2.63], "Mo": [2.26, 2.32]}, "largest_move_of_a_host_atom_Å": 0.77, "the_cell's_moment_μB": 0, "highest_filled_orbital": {"eV": -0.14, "percent_on_the_guest": 4}, "lowest_empty_orbital": {"eV": 0.67, "percent_on_the_guest": 1}}}}}, "structure": {"host": {"relaxed_in": "r²SCAN", "relaxed_by": "our DFT code", "cell": {"a": 4.584, "c": 6.577}, "sites": [["Mo", "3c", 0.5, 0, 0], ["Si", "6i", 0.1639, 0.3278, 0]], "starting_structure": "a calculated one from the Materials Project"}, "defect_in_r²SCAN": {"supercell_vectors_Å": [[0.0, -7.94, -6.577], [0.0, -7.94, 6.577], [-9.168, 0.0, -6.577]], "the_16_nearest_atoms_from_the_guest_by_charge_Å": {"+3": [["Mo", -1.1, -0.67, -2.23], ["Mo", 0.05, 1.36, 2.2], ["Si", 0.02, -1.34, 2.26], ["Si", 1.21, 0.66, -2.26], ["Mo", 2.29, 1.33, 0.0], ["Mo", 0.05, -2.66, -0.03], ["Si", 2.32, -1.32, 0.01], ["Mo", -2.27, 1.43, -0.02], ["Si", 0.0, 2.74, -0.01], ["Si", -2.17, -1.81, -0.36], ["Si", 2.28, 0.0, 2.19], ["Si", 1.17, -1.96, -2.21], ["Si", -1.12, 2.04, -2.2], ["Si", -2.13, 0.39, 2.49], ["Si", -3.35, -0.65, 1.04], ["Si", -3.34, 0.67, -2.25]], "+1": [["Si", 1.21, 0.7, -2.21], ["Mo", 0.07, 1.41, 2.23], ["Si", 0.05, -1.29, 2.31], ["Si", 2.33, -1.3, 0.05], ["Mo", -2.26, 1.45, 0.02], ["Mo", 2.32, 1.4, 0.04], ["Mo", -1.15, -0.54, -2.41], ["Si", -1.94, -1.84, -0.56], ["Mo", 0.13, -2.73, 0.19], ["Si", 0.04, 2.76, 0.02], ["Si", 1.15, -1.91, -2.17], ["Si", 2.3, 0.06, 2.21], ["Si", -2.99, -0.74, 0.9], ["Si", -1.1, 2.09, -2.19], ["Si", -2.15, 0.42, 2.54], ["Si", -3.38, 0.72, -2.21]], "-1": [["Si", -1.68, -0.56, 1.14], ["Si", 1.67, 0.59, 1.13], ["Mo", 0.01, 0.01, -2.22], ["Mo", 1.25, -2.04, 0.81], ["Mo", -1.24, 2.05, 0.81], ["Si", 0.04, -2.52, -1.63], ["Si", -0.02, 2.53, -1.63], ["Si", -2.23, -1.26, -1.63], ["Si", 2.24, 1.27, -1.63], ["Si", -2.23, 1.31, -1.67], ["Si", 2.24, -1.3, -1.67], ["Si", 1.15, -0.76, 2.98], ["Si", -1.14, 0.78, 2.99], ["Si", -1.08, -3.23, 0.6], ["Si", 1.09, 3.24, 0.6], ["Si", -3.5, 0.79, 0.55]], "-3": [["Si", -0.78, -1.64, -1.09], ["Si", 2.02, 0.11, -0.71], ["Mo", 0.47, -0.33, 2.2], ["Mo", -0.87, 1.98, -0.81], ["Si", -1.78, 0.99, 1.67], ["Si", 0.42, 2.24, 1.64], ["Si", -1.78, -1.64, 1.67], ["Si", -2.92, 0.42, -0.6], ["Si", 0.47, 1.03, -2.79], ["Mo", 1.74, -2.47, -0.77], ["Si", 2.69, 0.94, 1.67], ["Si", 1.56, 2.93, -0.55], ["Si", 0.5, -2.89, 1.66], ["Si", 0.57, -1.72, -2.94], ["Si", 2.62, -1.6, 1.57], ["Mo", -1.9, -0.35, -2.86]]}}}, "notes": {"on all the methods": ["Charges from +3 to −3 were calculated, in a supercell of 72 atoms whose images lie 10.3 Å apart. There, at one mean-value k-point, away from Γ, VASP relaxed 43 defect structures with PBEsol, and then, with r²SCAN, the best at each charge that the defect held. A relaxation stops, often at its first step in the second functional, once it is predicted to gain under 4 meV more in the first or 8 meV in the second (16 after its first step), and that gain is counted. One that runs out of steps may have up to 50 meV left. The size correction (after Kumagai and Oba) uses a static permittivity of 47 to 55 by axis. That permittivity may not be converged. Of the structures in PBEsol, 24 began from random places, at charges of −1 and −2. Where PBEsol left other forms near the best there, the lowest few were relaxed in r²SCAN too. That stage found no clearly lower state that is counted. Afterwards the best structure was relaxed again in r²SCAN with another net moment: 0 μB at −3. Such starting structures were picked by the spins that a hybrid or a second code had found in a first pass, by close d orbitals, or by the next charge's new spin. That gave a lower state, in the first supercell by 0.12 eV at −3 (from 2 to 0 μB). After all that, four more structures were supplied, since other runs of ours suggested a lower state or a further stable charge. At −3 there was one that we had relaxed from HSE06's structure in a first pass. At +3, +2 and +1 there were three that we had reached by relaxations, at this charge or others, from a starting structure with the guest in a host atom's place and that atom beside it. Each was relaxed in r²SCAN in the first supercell and, if it was sound there, in the larger one, which decides. That lowered r²SCAN's own state by 0.48 eV at −3. At +3, +2 and +1 it gave the only state that the defect holds by itself in r²SCAN. This study's search in PBEsol hadn't reached +3, +2 and +1. Each form that we had reached so was also tried in PBEsol at any nearby charge where it seemed promising, and only the best were supplied.", "But for what was supplied, only its likeliest places and some random ones were calculated, so a lower one may have been missed.", "A guest that takes a host atom's site, and leaves that atom between the others, can count as this defect too, but the search often misses such forms. The values aren't compared with those of the two as separate defects, which may cost less.", "Only the nearest neighbours are listed, so longer bonds may be left out.", "Every value leaves out spin–orbit coupling, which in r²SCAN hardly changes the host's gap.", "The host was relaxed with its symmetry kept. On a coarser k-mesh that both codes took, VASP's gap with the supercell's PAW files differs from our DFT code's in HSE06 by +0.002 eV (+0.4%), and in DD-RSH-CAM by −0.005 eV (−1.4%).", "DD-RSH-CAM's share of exact exchange comes from the electronic permittivity in r²SCAN, and wasn't made self-consistent. Fitted to the screening in the random-phase approximation on r²SCAN's bands, its inverse range is 1.50 Å⁻¹.", "The search can still miss a lower structure. In 91 settled defects of a random sample, twelve further random starting structures at each charge that they held lowered the least energy at some Fermi level by over 0.1 eV in 11, in r²SCAN's first supercell. The median of those falls was 0.4 eV (17% of the gap), and the largest 1.9 eV. Counting unstable charges too, 27 of 424 states fell by over 0.1 eV. This record's values include no such further random structures.", "To scale any error here, 0.1 eV is 19% of this crystal's gap in HSE06. The tests and other runs of ours that the methods' notes cite mostly used earlier builds of the programs."], "on r²SCAN": ["Aligned by the mean electrostatic potential, HSE06's valence-band top lies 0.21 eV below r²SCAN's, and its conduction-band bottom 0.16 eV above r²SCAN's, whose gap is 0.16 eV with the supercell's settings. Unless it is said below, a deep level stays put while those edges move, so its depth changes by that edge's shift.", "With r²SCAN, VASP also relaxed the states that are stable or nearly so in a larger supercell, of 162 atoms whose images lie 13.2 Å apart, and corrected them likewise. That changed their energies by −0.13 eV at +3, −0.09 eV at +2, −0.11 eV at +1, −0.06 eV at −1 and −0.12 eV at −3. In that cell they and the perfect crystal were last relaxed with four k-points in place of one, which by itself changed their energies by up to 0.06 eV. The results include those changes, while the structures and the relaxation that follows a capture are the first cell's. Any other charge takes the change of the nearest one that was repeated. Counting from the valence-band top, the first cell alone gave (+3/+1) at 0.34 eV; (+1/−1) at 0.41 eV. A still larger cell might move the formation energy by up to as much again, either way.", "The level (+3/+1) takes more than one electron at once (negative U), and there the charge +2 lies 0.13 eV higher. The level (+1/−1) takes more than one electron at once (negative U), and there the charge 0 lies 0.10 eV higher by a hydrogen-like estimate. The level (−1/−3) is where those two charges cross, but the charge −2 may be stable between them, since its hole might trap itself in so polar a crystal, and no distortion that would trap it was calculated. The charge of −1 may not be stable at all, since the state at a charge of −2 may lie lower.", "At a charge of −3, it has 2 Si at 2.12 to 2.14 Å and 2 Mo at 2.28 to 2.31 Å, and one Si atom has moved 0.8 Å away from it. At a charge of −1, it has 2 Si at 2.10 Å and 3 Mo at 2.22 to 2.53 Å, and 2 Si atoms have moved 0.7 Å away from it. At a charge of +1, it has 7 Si at 2.62 to 3.19 Å and 5 Mo at 2.64 to 2.74 Å, and one Si atom has moved 2.8 Å away from it. At a charge of +3, it has 5 Mo at 2.58 to 2.68 Å and 5 Si at 2.63 to 2.84 Å, and one Si atom has moved 2.9 Å away from it.", "From its element at 0 K, whatever else that would form, it costs 0.02 eV less.", "At a charge of +2 the defect can capture an electron from the conduction-band bottom, which frees 0.32 eV. The atoms then move, by 2.5 amu^½ Å in mass-weighted distance, and give 0.05 eV to phonons, so the emission peaks at 0.27 eV. Of that relaxation, 0.03 eV is the correction for the cell's size, mostly for the ions' polarisation beyond it. The motion and its forces are only those within the cell. They relax too little within the cell for the phonons' energy to be told from noise, but by a classical estimate the band is 0.12 eV wide at half its height at 300 K. As it came, that energy is 53 meV, for a Huang–Rhys factor of 1.0, which is only for information. The two states' parabolas cross 0.34 eV up, which is the classical barrier to capture without light. Any error in HSE06's gap passes into these energies. This capture is at the level (+2/+1), 0.22 eV above the valence-band top and 0.32 eV below the conduction-band bottom. That isn't among the levels above, since the state at a charge of +2 misses being stable by 0.13 eV where it comes nearest. In that state, with one unpaired electron and 40% of the atoms' spin on four Mo, it has 7 Si at 2.62 to 3.18 Å and 5 Mo at 2.64 to 2.74 Å, and one Si atom has moved 2.8 Å away from it. With so little relaxation the barrier can't be told from noise either. In our tests of an earlier version of this method in GaN, emission peaks were 0.15 to 0.9 eV too low, or 4 to 26% of its gap.", "The study stops at a charge of +3, though the defect may have more electrons to lose. So a level may be missing, and the formation energy too high where the Fermi level is low.", "These further numbers aren't settled. A state at a charge of −2 isn't counted, since a carrier might trap itself more deeply. If it is counted, then by r²SCAN's own states, at +3, +2, +1, −1, −2 and −3, the metastable (−2/−3) lies 0.24 eV below the conduction-band bottom. A carrier in a wide orbital is counted from its band edge there, and moves with it from r²SCAN to HSE06. The energy of so spread an electron depends on the cell. At its one k-point, the perfect crystal's lowest empty level lies 0.42 eV above the conduction-band bottom.", "These numbers aren't settled, and are only for information. In mid-gap the formation energy came out at 8.96 eV.", "The level (−1/−3) lies inside r²SCAN's own conduction band, and would leave the gap if it moved with that edge to HSE06's. The level (+1/−1) lies so near the conduction-band bottom that the charge −1 may not be stable. The level (−1/−3) lies so near the conduction-band bottom that the charge −3 may not be stable.", "The chemical potentials rest on energies at 0 K in r²SCAN, by our DFT code, of the elements, the host and any competing phases, each relaxed within its symmetry and searched for lower magnetic states in small cells. Those phases were picked from lists of known and predicted crystals by earlier calculations and learned potentials' estimates, so one may have been missed. Unmeasured cells that seem to be only the host with a little of the guest weren't counted.", "At a charge of +3 and +1 it has in effect taken one Si's site in the first supercell, so the atom without a site is the host's."], "on HSE06": ["Our DFT code then relaxed the perfect cell and eight of the defect's structures in HSE06, on the same lattice. The perfect cell's atoms hardly moved. The valence-band top and the gap of 0.54 eV are HSE06's by our DFT code for the crystal's own cell, whose atoms were relaxed likewise, but on a k-mesh and with its symmetry kept. That hardly changed the gap.", "At each structure's end our DFT code searched for a lower electronic state, with the net spin free. The atoms were held in that search, so it can miss a state that is lower only once they have moved. For the states that count it found none more than 0.03 eV lower.", "Last, this hybrid relaxed the defect straight from each supplied structure. At +3, +2 and +1 that gave the state that counts, whose gain on relaxing is from there. At −3 that gave no clearly lower state that is counted.", "With r²SCAN, VASP also relaxed the states that are stable or nearly so in a larger supercell, of 162 atoms whose images lie 13.2 Å apart, and corrected them likewise. That changed their energies by −0.13 eV at +3, −0.09 eV at +2, −0.11 eV at +1, −0.06 eV at −1 and −0.12 eV at −3. In that cell they and the perfect crystal were last relaxed with four k-points in place of one, which by itself changed their energies by up to 0.06 eV. HSE06 wasn't run in that cell, and its energies at those charges are given the same changes. Any other charge takes the change of the nearest one that was repeated.", "As the Fermi level rises through the gap, the defect's charge seems to go from +3 to −1, then −3. (+3/−1) isn't settled, and came out 0.21 eV above the valence-band top and 0.33 eV below the conduction-band bottom. It takes more than one electron at once (negative U), and there the charge +2 lies 0.22 eV higher, +1 lies 0.09 eV higher and 0 lies 0.21 eV higher by a hydrogen-like estimate. (−1/−3) isn't settled: at a charge of −2, its hole might trap itself in so polar a crystal, and no distortion that would trap it was calculated. Whatever that state's energy, the charges −1 and −3 cross 0.45 eV above the valence-band top and 0.09 eV below the conduction-band bottom. The charge of −1 may not be stable at all, since the state at a charge of −2 may lie lower.", "Counting from the valence-band top, the study from r²SCAN's energies, in the same gap, has (+3/+1) at 0.35 eV; (+1/−1) at 0.43 eV; (−1/−3) unsettled at 0.53 eV.", "At a charge of −3, it has 2 Si at 2.12 to 2.14 Å and 2 Mo at 2.29 Å, and one Si atom has moved 0.8 Å away from it. At a charge of −1, it has 2 Si at 2.11 Å and 3 Mo at 2.22 to 2.54 Å, and 2 Si atoms have moved 0.7 Å away from it. At a charge of +3, it has 5 Mo at 2.58 to 2.68 Å and 5 Si at 2.62 to 2.83 Å, and one Si atom has moved 2.9 Å away from it.", "The defect's own relaxation in HSE06 gained 0.01 eV at +3, 0.02 eV at +2, 0.02 eV at +1, 0.02 eV at −1 and 0.23 eV at −3.", "That near the valence-band top, and at so high a charge, (+3/−1) may not lie in the gap at all, given the error of the correction for the cell's size. The study stops at a charge of +3, though the defect may have more electrons to lose. So a level may be missing where the Fermi level is low.", "These further numbers aren't settled. A state at a charge of −2 isn't counted, since a carrier is held only weakly or loosely, and a distortion that wasn't calculated might trap it. If it is counted, then by HSE06's own states, at +3, +2, +1, −1, −2 and −3, the metastable (−2/−3) lies 0.27 eV below the conduction-band bottom, and the uncounted state at a charge of −2 misses being stable by 0.18 eV. The energy of so spread an electron depends on the cell. At its one k-point, the perfect crystal's lowest empty level lies 0.42 eV above the conduction-band bottom, and the electron gains up to 0.14 eV by exchange with itself.", "At a charge of +3 it has in effect taken one Si's site in the first supercell, so the atom without a site is the host's."], "on DD-RSH-CAM": ["Our DFT code then relaxed the perfect cell and eight of the defect's structures in DD-RSH-CAM, on the same lattice. The perfect cell's atoms hardly moved. The valence-band top and the gap of 0.36 eV are DD-RSH-CAM's by our DFT code for the crystal's own cell, whose atoms were relaxed likewise, but on a k-mesh and with its symmetry kept. That hardly changed the gap. DD-RSH-CAM's share of exact exchange falls from 100% at short range to 4% at long range, which is the inverse of the crystal's electronic permittivity, and is half way between at 0.3 Å. Where a band edge is made of d levels whose shell isn't full, DD-RSH-CAM's gap can be far too wide: by 1 to 3 eV in the monoxides from MnO to NiO (Liu et al., 2020, J. Phys.: Condens. Matter 32, 015502). In our tests it is 0.7 eV too wide in TiO₂, whose shell is empty, and in LiCoO₂, whose cobalt has no moment, it is 6.5 eV where HSE06 gives 4.2.", "At each structure's end our DFT code searched for a lower electronic state, with the net spin free. The atoms were held in that search, so it can miss a state that is lower only once they have moved. For the states that count it found none more than 0.03 eV lower.", "Last, this hybrid relaxed the defect straight from each supplied structure. At +3, +2 and +1 that gave the state that counts, whose gain on relaxing is from there. At −3 that gave no clearly lower state that is counted.", "With r²SCAN, VASP also relaxed the states that are stable or nearly so in a larger supercell, of 162 atoms whose images lie 13.2 Å apart, and corrected them likewise. That changed their energies by −0.13 eV at +3, −0.09 eV at +2, −0.11 eV at +1, −0.06 eV at −1 and −0.12 eV at −3. In that cell they and the perfect crystal were last relaxed with four k-points in place of one, which by itself changed their energies by up to 0.06 eV. DD-RSH-CAM wasn't run in that cell, and its energies at those charges are given the same changes. Any other charge takes the change of the nearest one that was repeated.", "As the Fermi level rises through the gap, the defect's charge seems to go from +3 to +1, then −1, then −3. (+3/+1) isn't settled, and came out 0.17 eV above the valence-band top and 0.19 eV below the conduction-band bottom. It takes more than one electron at once (negative U), and there the charge +2 lies 0.15 eV higher. (+1/−1) isn't settled, and came out 0.20 eV above the valence-band top and 0.17 eV below the conduction-band bottom. It takes more than one electron at once (negative U), and there the charge 0 lies 0.16 eV higher by a hydrogen-like estimate. (−1/−3) isn't settled: at a charge of −2, its hole might trap itself in so polar a crystal, and no distortion that would trap it was calculated. Whatever that state's energy, the charges −1 and −3 cross 0.34 eV above the valence-band top and 0.02 eV below the conduction-band bottom. The charge of −1 may not be stable at all, since the state at a charge of −2 may lie lower.", "Counting from the valence-band top, the study from r²SCAN's energies, in HSE06's gap of 0.5 eV, has (+3/+1) at 0.35 eV; (+1/−1) at 0.43 eV; (−1/−3) unsettled at 0.53 eV. That puts (+3/+1) 0.19 eV and (+1/−1) 0.10 eV below HSE06's conduction-band bottom.", "At a charge of −3, it has 2 Si at 2.12 to 2.15 Å and 2 Mo at 2.26 to 2.32 Å, and one Si atom has moved 0.8 Å away from it. At a charge of −1, it has 2 Si at 2.12 Å and 3 Mo at 2.22 to 2.54 Å, and 2 Si atoms have moved 0.7 Å away from it. At a charge of +1, it has 8 Si at 2.62 to 3.19 Å and 5 Mo at 2.64 to 2.74 Å, and one Si atom has moved 2.8 Å away from it. At a charge of +3, it has 5 Mo at 2.58 to 2.68 Å and 5 Si at 2.62 to 2.82 Å, and one Si atom has moved 2.9 Å away from it.", "The defect's own relaxation in DD-RSH-CAM gained 0.01 eV at +3, 0.01 eV at +2, 0.01 eV at +1, 0.02 eV at −1 and 0.18 eV at −3.", "That near the valence-band top, and at so high a charge, (+3/+1) may not lie in the gap at all, given the error of the correction for the cell's size. The study stops at a charge of +3, though the defect may have more electrons to lose. So a level may be missing where the Fermi level is low.", "These further numbers aren't settled. A state at a charge of −2 isn't counted, since a carrier is held only weakly or loosely, and a distortion that wasn't calculated might trap it. If it is counted, then by DD-RSH-CAM's own states, at +3, +2, +1, −1, −2 and −3, the metastable (−2/−3) lies 0.16 eV below the conduction-band bottom, and the uncounted state at a charge of −2 misses being stable by 0.14 eV. The energy of so spread an electron depends on the cell. At its one k-point, the perfect crystal's lowest empty level lies 0.40 eV above the conduction-band bottom, and the electron gains up to 0.08 eV by exchange with itself.", "At a charge of +3 and +1 it has in effect taken one Si's site in the first supercell, so the atom without a site is the host's."]}, "run_times": ["HSE06 single point, with a search for lower states, in our DFT code (72 atoms): 204 s on 8 vCPUs (AMD EPYC).", "HSE06 relaxation, with a search for lower states, in our DFT code, 6 runs (72 to 73 atoms): 83 to 837 s each on 8 vCPUs (AMD EPYC, Intel Xeon).", "HSE06 band edges of the host in our DFT code, 2 runs (9 atoms): 5 to 23 s each on 16 vCPUs (AMD EPYC, Intel Xeon).", "HSE06 relaxation of the host's own cell in our DFT code (9 atoms): 14 s on 8 vCPUs (AMD EPYC).", "DD-RSH-CAM single point, with a search for lower states, in our DFT code (72 atoms): 238 s on 8 vCPUs (AMD EPYC).", "DD-RSH-CAM relaxation, with a search for lower states, in our DFT code, 6 runs (72 to 73 atoms): 83 to 3,960 s each on 8 vCPUs (AMD EPYC, Intel Xeon).", "DD-RSH-CAM band edges of the host in our DFT code (9 atoms): 10 s on 16 vCPUs (AMD EPYC).", "DD-RSH-CAM relaxation of the host's own cell in our DFT code (9 atoms): 30 s on 8 vCPUs (Intel Xeon).", "DD-RSH-CAM band edges of the host in our DFT code (9 atoms): 13 s on 8 vCPUs (AMD EPYC).", "HSE06 relaxation, with a search for lower states, in our DFT code, 3 runs (73 atoms): 15 to 21 s each on one H100.", "DD-RSH-CAM relaxation, with a search for lower states, in our DFT code, 3 runs (73 atoms): 21 to 28 s each on one H100.", "HSE06 single point of a reference in our DFT code (2 atoms): 28 s on 8 vCPUs (AMD EPYC).", "r²SCAN single point, with a search for lower states, in our DFT code, 5 runs (72 to 73 atoms): 38 to 186 s each on 8 vCPUs (AMD EPYC, AMD EPYC 9755, Intel Xeon).", "r²SCAN single point of a reference in our DFT code (2 atoms): 5 s on 8 vCPUs (AMD EPYC)."]}